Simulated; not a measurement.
{"formula": "GdScGeH", "space_group": "I4/mmm", "property": "relaxed structure and formation energy", "method": {"name": "r²SCAN", "program": "dft", "known_error": "On compounds other than oxides and halides in our tests, it missed measured formation enthalpies by 0.06 eV per atom and volumes by 1.6% on average. Its competing phases and elements may have used any of our builds. Put on one zero, their energies agreed within 0.13 meV per atom in nine of ten, but about one magnetic run in fifty ended in another state."}, "notes": ["A learned potential took the relaxation's first steps, and DFT finished it. No distortion of lower symmetry was looked for, except any that an order of spins or orbitals brings, so the crystal may be unstable against one.", "The hull is built from a list of measured and predicted phases of these elements, in the same method. Most of those were relaxed by a learned potential and then loosely by DFT, which in a few left the potential's cell as it was.", "In our tests the cohesive energies of 22 transition metals missed by 0.4 eV per atom on average, and a compound carries its elements' errors in proportion.", "The states at the Fermi level are averaged over about 0.1 eV.", "The formation energy leaves out zero-point energy, which matters with so much hydrogen.", "Our list of phases has no other structure of this formula, so none was compared.", "r²SCAN can choose the wrong magnetic order in a metal."], "caution": "Some of these results are doubtful; see the notes after them.", "structure": {"cell": {"a": 4.161, "c": 16.494}, "sites": [["Gd", "4e", 0, 0, 0.183], ["Sc", "4c", 0, 0.5, 0], ["Ge", "4e", 0, 0, 0.3854], ["H", "4d", 0, 0.5, 0.25]], "relaxed_in": "r²SCAN", "before_relaxation": {"source": "a calculated one from the Open Quantum Materials Database", "space_group": "I4/mmm", "cell": {"a": 4.155, "c": 16.438}, "sites": [["Gd", "4e", 0, 0, 0.1831], ["Sc", "4c", 0, 0.5, 0], ["Ge", "4e", 0, 0, 0.3839], ["H", "4d", 0, 0.5, 0.25]]}}, "values": {"formation_energy_eV_per_atom": -0.783, "energy_above_hull_meV_per_atom": 83, "cohesive_energy_eV_per_atom": 4.35, "band_gap_eV": 0.0, "states_at_fermi_level_per_eV_per_atom": 0.31, "unenhanced_sommerfeld_coefficient_mJ_per_K2_per_mol_of_atoms": 0.73, "density_g_per_cm3": 6.42, "volume_Å3_per_atom": 17.85, "magnetic_order": "antiferromagnetic", "kind_of_order_is_decided_in_this_method": false, "net_moment_μB_per_formula_unit": 0.0, "dimensions_of_bonding": 3, "is_polar": false, "nearest_neighbours_Å": {"Gd–H": 2.36, "Sc–Ge": 2.81}, "neighbours": {"Gd": "4 H at 2.36 Å, 5 Ge (4 at 3.15 and 1 at 3.34 Å), 4 Sc at 3.67 Å and 4 Gd at 3.68 Å", "Sc": "4 Ge at 2.81 Å, 4 Sc at 2.94 Å and 4 Gd at 3.67 Å", "Ge": "4 Sc at 2.81 Å and 5 Gd (4 at 3.15 and 1 at 3.34 Å)", "H": "4 Gd at 2.36 Å [HGd₄ tetrahedron, angles 103 to 124°]"}, "shortest_distances_of_other_pairs_Å": {"Ge–Ge": 3.78}, "lowest_mixture_of_other_formulas": [{"formula": "GdH2", "space_group": "Fm-3m", "share_of_atoms": 0.375, "formation_energy_eV_per_atom": -0.742, "structure_is_from": "the Materials Project"}, {"formula": "Gd2Sc3Ge4", "space_group": "Pnma", "share_of_atoms": 0.321, "formation_energy_eV_per_atom": -0.984, "structure_is_from": "the Materials Project"}, {"formula": "GdScGe", "space_group": "Pnma", "share_of_atoms": 0.161, "formation_energy_eV_per_atom": -0.868, "structure_is_from": "our own calculations"}, {"formula": "Sc5Ge3", "space_group": "P6_3/mcm", "share_of_atoms": 0.143, "formation_energy_eV_per_atom": -0.919, "structure_is_from": "the Materials Project"}], "energy_above_that_mixture_meV_per_atom": 83}, "notes_on_the_results": {"notes": ["Through its 4 H, Gd shares edges with 4 Gd, and corners with 4 Gd (Gd–H–Gd 124°). That count leaves out Sc and Ge.", "The formation energy is relative to ferromagnetic hcp Gd, hcp Sc (ferromagnetic in r²SCAN, unlike the real metal; the moments lower that metal by about 40 meV per Sc atom), diamond Ge and H₂ molecules.", "The magnetic order is undecided, since the lowest states are too close to rank with confidence."]}, "run_times": {"relaxation_and_ground_state": ["r²SCAN single point, 6 runs (8 atoms, spin-polarised): from 14 s (64 k-points) to 34 s (400 k-points, light settings) on 4 vCPUs (AMD EPYC), summing to 2.1 min.", "r²SCAN single point, 8 runs (16 atoms, spin-polarised): from 11 s (196 k-points, light settings) to 35 s (288 k-points) on 16 vCPUs (AMD EPYC), summing to 2.8 min.", "r²SCAN relaxation, 2 runs (spin-polarised): 13 s (8 atoms, 400 k-points, 6 steps) and 46 s (16 atoms, 288 k-points, 5 steps) on 16 vCPUs (AMD EPYC).", "r²SCAN single point with band energies (16 atoms, 288 k-points, bands at 102 k-points, spin-polarised): 43 s on 16 vCPUs (AMD EPYC).", "Together these used 80 vCPU-minutes."]}}